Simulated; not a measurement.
{"film": "amorphous In–Ga–Zn oxide (In:Ga:Zn = 1:1:2)", "defect": "one H in an oxygen vacancy", "method": "Plane-wave PAW DFT in VASP 6.6.1, with the potentials In_d, Ga_d_GW, Zn, O and H, at 450 eV, in a periodic amorphous cell of about 72 metal atoms, made self-consistent at the one k-point (¼, ¼, ¼). Each run begins with a rough one in PBEsol, which in a charged cell gives a BRMIX warning, as it starts from neutral atoms. Every run is a single point at a structure that r²SCAN relaxed in our DFT code, in a cell that a learned potential had quenched. A defect's structure is a minimum from a search about one site. It needn't be the lowest there, nor its charge the stable one. The cell has one defect for about 100 O, and a uniform background cancels any charge. Its O are matched to the perfect film's by the least movement, which also names any vacant site, and a distance from the defect is from the nearest of that site and its H. r²SCAN and LAK are meta-GGAs, and HSE06 is a screened hybrid. A hyperfine coupling, as ESR or ENDOR sees it, is between the cell's one unpaired electron and a nucleus, with the atoms at rest, scalar relativity and no spin–orbit coupling. It has an isotropic (Fermi contact) part and a dipolar one, and its principal values include both. The core's polarisation is included for O, and left out for the metals. The nuclear g-factors are 5.586 for ¹H, −0.758 for ¹⁷O, 1.231 for ¹¹⁵In, 1.344 for ⁶⁹Ga and 0.350 for ⁶⁷Zn, from PySCF's table. An atom's spin is that within its own sphere, so the atoms' spins add up to less than one, and H's small sphere holds only about 37% of a neutral H atom's. The spread is the share of the atoms over which the spin lies, by the participation ratio of their spins' sizes. The pattern's standard deviation is that in field of all the ESR lines together, resolved splittings included, from the couplings of all the cell's In, Ga and H, taken as those isotopes, over all directions, at a g of 2 and in a much greater field. It isn't one line's width, and where one nucleus gives most of it, ESR may see separate lines. In, Ga and Zn count as bonded to O within 2.65, 2.35 and 2.5 Å, and to H within 2.45, 2.2 and 2.25, and H to O within 1.3.", "film's_making": "The film is modelled by 8 cubic, periodic and stoichiometric cells of 162 atoms, with no surface and no hydrogen of their own. A learned potential cooled each from a melt, at 30 K/ps from 1,900 to 700 K, at no pressure. Most compositions were cooled more slowly, but those like this one then tend to crystallise. r²SCAN relaxed the cells to zero pressure, though a cube keeps a shear stress of about 1 GPa, and aged them: it put a vacancy (neutral, and +2) or a proton at each O, or a hydride beside each metal atom, relaxed, undid that and relaxed again, and kept any form that was over 0.04 eV lower with no O–O or metal–metal bond. A wider search can still find lower ones. A sputtered or ALD film isn't made so, and its structure may differ.", "known_errors": "Such a form is almost never the stable one, and many sites have none. Of about 2,100, 99% lay over the mean of the two neighbouring charges in HSE06, and a neutral H atom by 1.7 to 3.2 eV. In eight small radicals in r²SCAN, each element's largest principal values were on average within 3% of those of PySCF with all electrons. In another, whose spin lies in a p orbital of O, r²SCAN's isotropic part there was 50% too large, and HSE06's 4%. At a Zn with spin in its d shell, the core's term that is left out can exceed the isotropic coupling. In six defects' cells in r²SCAN, four k-points moved the largest isotropic coupling by at most 3%, though in three the gap closed, so a larger cell, which wasn't tried, might not hold the electron so. LAK's and HSE06's values are at r²SCAN's structure, and would differ at their own. No second code has repeated a film.", "lab_check": "Against the largest principal values at ten nuclei, of interstitial Zn in ZnSe, H in CaF₂, muonium in MgO and the radicals ZnH, GaO and InO, HSE06's median miss was 5%, with eight within 30%, which passes our bars of 15% and three quarters. r²SCAN's was 5%, and LAK's 6%. But the only Ga and In among them, in GaO and InO, were 46 and 68% too small in HSE06, 30 and 44% in r²SCAN, and 10 and 12% in LAK. We found no measured coupling of a vacancy, or in a film.", "series": "Hyperfine couplings: single H atoms in oxygen vacancies in amorphous In–Ga–Zn oxide (In:Ga:Zn = 1:1:2)", "cell": {"name": "cell 2, site 126", "atoms_with_no_defect": "In18 Ga18 Zn36 O90", "side_Å": 12.79, "film's_density_g/cm³": 5.67}, "charge": "0", "hydrogen_is": "H on metal", "metals_about_the_vacant_site_in_the_perfect_film": "In3Zn", "atoms_within_4_Å_of_the_defect_or_described_below,_by_their_numbers_in_this_cell,_xyz_in_Å": "the vacant site: 0.15 0.38 -0.36; H 161: 0.00 0.00 0.00; Zn 58: 1.41 -0.37 0.82; In 2: -1.83 -0.14 0.40; O 94: -1.79 2.11 -0.50; O 137: 0.91 0.45 2.54; O 131: 0.57 -2.51 -1.02; In 17: -0.68 2.29 -2.24; O 119: -2.23 -1.22 -1.39; O 77: 3.16 0.06 0.16; O 80: -1.79 -1.92 1.81; O 102: 1.50 -2.28 1.66; O 144: 1.24 3.12 -1.77; O 132: -2.45 0.92 2.11; In 3: 0.56 -0.01 -3.70; O 122: 2.32 0.78 -2.94; In 1: 0.07 -1.78 3.20; Ga 25: 0.88 -3.58 0.46; Zn 64: -2.35 -0.33 -3.08; In 4: -1.27 -3.06 -1.76; Zn 41: -1.50 3.59 0.88; In 0: 3.39 1.97 -1.62; In 15: -0.89 1.56 3.43; O 96: -2.19 1.45 -3.39; In 12: 3.81 -0.63 -3.53", "about_this_form": ["A wider search in r²SCAN has since found a lower form at this site and charge."], "electrons": "one more than O²⁻, OH⁻, H⁻ and H₂ need", "spin's_spread": {"r²SCAN": 0.044, "LAK": 0.04, "HSE06": 0.038}, "atom_with_the_most_spin_in_its_sphere": {"r²SCAN": "In 3", "LAK": "In 3", "HSE06": "In 3"}, "nuclei,_which_are_any_H_and_the_atoms_with_the_most_spin_or_contact_density": [{"nucleus": "¹H of atom 161", "neighbours_(and_how_many_O_each_metal_has)": "Zn at 1.68 Å (3 O), In at 1.88 Å (5 O); nearest O at 2.73 and 2.77 Å", "spin_in_s,_p_and_d": {"r²SCAN": "0.003 0.000 0.000", "LAK": "0.003 0.000 0.000", "HSE06": "0.003 0.000 0.000"}, "isotropic_coupling_MHz": {"r²SCAN": 12.3, "LAK": 12.8, "HSE06": 9.8}, "principal_values_MHz": {"r²SCAN": [10.5, 10.8, 15.5], "LAK": [11.0, 11.3, 16.0], "HSE06": [7.9, 8.1, 13.5]}}, {"nucleus": "¹¹⁵In of atom 3", "neighbours": "O at 2.07, 2.07 and 2.12 Å; nearest metal Zn at 2.99 Å", "from_the_defect_Å": 3.38, "in_the_perfect_film": "O at 2.08, 2.10, 2.12, 2.12 and 2.13 Å; nearest metal Zn at 3.04 Å", "moved_from_there_Å": 1.78, "spin_in_s,_p_and_d": {"r²SCAN": "0.120 0.088 0.004", "LAK": "0.132 0.099 -0.001", "HSE06": "0.143 0.089 0.006"}, "isotropic_coupling_MHz": {"r²SCAN": 3805, "LAK": 4078, "HSE06": 4029}, "principal_values_MHz": {"r²SCAN": [3716, 3718, 3980], "LAK": [3978, 3984, 4271], "HSE06": [3930, 3937, 4221]}}, {"nucleus": "¹⁷O of atom 96", "neighbours_(and_how_many_O_each_metal_has)": "Zn at 1.81 Å (3 O), Zn at 1.97 Å (4 O), In at 2.08 Å (4 O)", "from_the_defect_Å": 3.97, "in_the_perfect_film": "Zn at 1.84 Å (4 O), Zn at 2.04 Å (4 O), In at 2.11 Å (5 O), In at 2.12 Å (5 O)", "moved_from_there_Å": 1.95, "spin_in_s,_p_and_d": {"r²SCAN": "0.006 0.113 0.000", "LAK": "0.006 0.114 0.000", "HSE06": "0.007 0.111 0.000"}, "isotropic_coupling_MHz": {"r²SCAN": -50.5, "LAK": -55.5, "HSE06": -50.6}, "principal_values_MHz": {"r²SCAN": [-28.3, -28.6, -94.4], "LAK": [-35.0, -35.0, -96.5], "HSE06": [-28.2, -28.8, -94.8]}}, {"nucleus": "¹⁷O of atom 122", "neighbours_(and_how_many_O_each_metal_has)": "In at 2.07 Å (3 O), In at 2.08 Å (6 O), In at 2.13 Å (6 O)", "from_the_defect_Å": 3.4, "in_the_perfect_film": "In at 2.07 Å (6 O), In at 2.08 Å (5 O), In at 2.13 Å (6 O)", "moved_from_there_Å": 0.24, "spin_in_s,_p_and_d": {"r²SCAN": "0.007 0.090 0.000", "LAK": "0.007 0.092 0.000", "HSE06": "0.008 0.089 0.000"}, "isotropic_coupling_MHz": {"r²SCAN": -61.4, "LAK": -64.4, "HSE06": -61.4}, "principal_values_MHz": {"r²SCAN": [-43.7, -44.3, -96.1], "LAK": [-47.9, -48.0, -97.3], "HSE06": [-43.5, -44.3, -96.5]}}, {"nucleus": "¹¹⁵In of atom 17", "neighbours": "O at 2.07, 2.08, 2.14 and 2.15 Å; nearest metal In at 3.00 Å", "from_the_defect_Å": 2.8, "in_the_perfect_film": "O at 2.03, 2.11, 2.11, 2.15 and 2.30 Å; nearest metal In at 3.12 Å", "moved_from_there_Å": 0.55, "spin_in_s,_p_and_d": {"r²SCAN": "0.009 0.021 0.009", "LAK": "0.006 0.023 0.009", "HSE06": "0.011 0.022 0.010"}, "isotropic_coupling_MHz": {"r²SCAN": 255, "LAK": 181, "HSE06": 281}, "principal_values_MHz": {"r²SCAN": [224, 226, 314], "LAK": [148, 150, 246], "HSE06": [248, 249, 345]}}, {"nucleus": "⁶⁷Zn of atom 64", "neighbours": "O at 1.81, 1.89 and 1.91 Å; nearest metal In at 2.99 Å", "from_the_defect_Å": 3.75, "in_the_perfect_film": "O at 1.84, 1.87, 2.02 and 2.26 Å; nearest metal Ga at 2.85 Å", "moved_from_there_Å": 0.62, "spin_in_s,_p_and_d": {"r²SCAN": "-0.004 0.001 0.015", "LAK": "-0.006 0.001 0.015", "HSE06": "-0.004 0.002 0.013"}, "isotropic_coupling_MHz": {"r²SCAN": -19.5, "LAK": -25.5, "HSE06": -17.4}, "principal_values_MHz": {"r²SCAN": [-15.7, -19.3, -23.5], "LAK": [-21.3, -25.6, -29.6], "HSE06": [-13.6, -17.5, -21.0]}}, {"nucleus": "¹¹⁵In of atom 12", "neighbours": "O at 2.03, 2.13, 2.22, 2.23, 2.28 and 2.31 Å; nearest metal Zn at 3.14 Å", "from_the_defect_Å": 4.95, "in_the_perfect_film": "O at 2.04, 2.13, 2.20, 2.24, 2.27 and 2.30 Å; nearest metal Zn at 3.04 Å", "moved_from_there_Å": 0.09, "spin_in_s,_p_and_d": {"r²SCAN": "0.001 0.001 0.000", "LAK": "0.001 0.000 0.000", "HSE06": "0.002 0.001 0.000"}, "isotropic_coupling_MHz": {"r²SCAN": 44.3, "LAK": 35.6, "HSE06": 38.6}, "principal_values_MHz": {"r²SCAN": [42.6, 42.9, 47.5], "LAK": [33.9, 34.1, 38.8], "HSE06": [36.8, 37.1, 41.9]}}], "ESR_pattern's_standard_deviation_mT": {"whole": {"r²SCAN": 391.5, "LAK": 419.1, "HSE06": 414.7}, "without_the_nucleus_that_adds_most": {"r²SCAN": 27.1, "LAK": 19.6, "HSE06": 29.6}}, "run_times": ["r²SCAN single point with spin, and hyperfine couplings, in VASP (162 atoms): 1,732 s on 16 vCPUs (AMD EPYC).", "LAK single point with spin, and hyperfine couplings, in VASP (162 atoms): 1,399 s on 16 vCPUs (Intel Xeon).", "HSE06 single point with spin, and hyperfine couplings, in VASP (162 atoms): 4,388 s on 32 vCPUs (AMD EPYC)."]}